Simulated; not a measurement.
{"formula": "Mn2Pt5Zn", "space_group": "Pbam", "property": "magnetic ground state among collinear orders", "method": {"name": "r²SCAN", "program": "dft", "known_error": "On metals of V to Ni other than oxides and halides in our tests, it told rightly whether a magnet has a net moment or is an antiferromagnet in 82 of 96, made strong magnets' net moments 14% too large on average, and gave moments to 13 of 22 that have no magnetic order. Its competing phases and elements may have used any of our builds. Put on one zero, their energies agreed within 0.13 meV per atom in nine of ten, but about one magnetic run in fifty ended in another state."}, "notes": ["The moments are spins alone, and a site's is that within a sphere whose radius is about 0.4 of its atom's shortest bond.", "A label such as Pt1 counts that element's sites, in the structure's order.", "The values with spin–orbit coupling rest on a further run, with no atom moved and the spins started along c. All the others leave it out.", "The polarisation is averaged over about 0.1 eV.", "Moments that are too large can reverse the polarisation's sign, as they do in iron.", "In our tests r²SCAN made most magnetic metals' net moments too large, a few by over half. A weak moment can be several times too large, and even a large one may not be real."], "caution": "Some of these results are doubtful; see the notes after them.", "values": {"magnetic_order": "ferromagnetic", "kind_of_order_is_decided_in_this_method": true, "net_moment_μB_per_formula_unit": 8.88, "magnetisation_T": 0.88, "site_moments_μB": {"Mn": 4.05, "Pt1": 0.13, "Pt2": 0.17, "Pt3": 0.18, "Zn": -0.04}, "spin_polarisation_at_fermi_level_percent": 19, "with_spin_orbit": {"sizes_of_spin_moments_μB": {"Mn": 4.04, "Pt": 0.16}, "net_spin_moment_μB_per_formula_unit": 8.83}, "without_it_on_the_same_k_points": {"sizes_of_spin_moments_μB": {"Mn": 4.05, "Pt": 0.16}, "net_spin_moment_μB_per_formula_unit": 8.88}, "list_of_orders": [{"order": "parallel spins", "energy_meV_per_magnetic_atom": 0}, {"order": "spins opposed in none of the Mn–Mn pairs at 3.76 Å and all at 3.95 Å", "energy_meV_per_magnetic_atom": 18.8}, {"order": "spins opposed in 2/3 of the Mn–Mn pairs at 3.76 Å and none at 3.95 Å", "energy_meV_per_magnetic_atom": 24}, {"order": "spins opposed in 1/3 of the Mn–Mn pairs at 3.76 Å and none at 3.95 Å", "energy_meV_per_magnetic_atom": 35}, {"order": "spins opposed in all of the Mn–Mn pairs at 3.76 Å and none at 3.95 Å", "energy_meV_per_magnetic_atom": 44}]}, "structure": {"cell": {"a": 5.476, "b": 10.893, "c": 3.951}, "sites": [["Mn", "4g", 0.2208, 0.1316, 0], ["Pt", "2b", 0, 0, 0.5], ["Pt", "4g", 0.2233, 0.384, 0], ["Pt", "4h", 0.031, 0.745, 0.5], ["Zn", "2d", 0, 0.5, 0.5]], "relaxed_in": "r²SCAN", "starting_structure": "a calculated one from the Alexandria database"}, "ground_state": {"method": "r²SCAN", "program": "dft", "energy_above_hull_meV_per_atom": 4}, "notes_on_the_results": {"notes": ["By their coarse meshes of k-points, the list's energies can be several meV off.", "This is the lowest state found from 14 collinear starts. The list's distances and energies, per Mn, are from rougher runs with fewer k-points, on the structure relaxed from parallel spins. With the two compared states relaxed and with the full k-points, the best other state lies 15.5 meV per Mn higher. The list leaves out further states, from +36 up."]}}